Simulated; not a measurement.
{"formula": "CaAgAu2Al2", "space_group": "P-3m1", "property": "plasma frequency and Fermi velocity", "method": {"name": "r²SCAN", "program": "The DFT code and BoltzTraP2 26.3.1", "known_error": "In our tests on 28 metals, its plasma frequencies missed the measured ones by 13% in the median and were mostly too high, most of all in the magnets Fe and FeSn, at 1.7 and 2.6 times the measured."}, "notes": ["BoltzTraP2 interpolated the bands from 523 irreducible k-points. The sums over the Fermi surface are at 300 K, without spin–orbit coupling. The plasma frequency is Drude's, unscreened. All electrons are taken to have one mean free path λ, which isn't calculated. Correlations that make electrons heavier are left out."], "values": {"plasma_frequency_eV": 6.03, "rms_fermi_velocity_1e5_m_per_s": 8.95, "resistivity_times_mean_free_path_1e-16_ohm_m2": 12.9, "lowest_plasma_frequency_eV": 4.11, "highest_plasma_frequency_eV": 6.79, "resistivity_times_mean_free_path_along_best_axis_1e-16_ohm_m2": 11.1, "resistivity_times_mean_free_path_along_worst_axis_1e-16_ohm_m2": 19.1}, "structure": {"cell": {"a": 4.42, "c": 6.991}, "sites": [["Ca", "1a", 0, 0, 0], ["Ag", "1b", 0, 0, 0.5], ["Au", "2d", "1/3", "2/3", 0.2824], ["Al", "2d", "1/3", "2/3", 0.6748]], "relaxed_in": "r²SCAN", "starting_structure": "a calculated one from the Alexandria database"}, "ground_state": {"method": "r²SCAN", "program": "dft", "energy_above_hull_meV_per_atom": 30, "magnetic_order": "none"}, "notes_on_the_results": {"notes": ["The plasma frequency is 6.79 eV in the ab plane and 4.11 along c, with a root mean square of 6.03. On their own k-mesh, these sums have 0.34 states per eV and atom at the Fermi level.", "The resistivity times λ is 11.1 × 10⁻¹⁶ Ω m² in the ab plane and 19.1 along c, with a harmonic mean of 12.9."]}, "run_times": {"this_property": ["r²SCAN single point with band energies, 2 runs (6 atoms, 450 k-points): 10 s (bands at 82 k-points) and 17 s (bands at 238 k-points) on 4 vCPUs (AMD EPYC).", "r²SCAN single point with band energies, 3 runs (6 atoms, 450 k-points): from 6 s (bands at 523 k-points) to 9 s (bands at 320 k-points) on 16 vCPUs (AMD EPYC), summing to 23 s.", "BoltzTraP2, band interpolation and Boltzmann transport, 3 runs (6 atoms): from 11 s (6 bands, 238 irreducible k-points) to 15 s (5 bands, 523 irreducible k-points) on 4 vCPUs (Intel Xeon), summing to 39 s.", "Together these used 11 vCPU-minutes."]}}